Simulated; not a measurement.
{"step": "CH3NHCH2CH2* → CH3NHCH2CH* + H*", "face": "NiSi(111)", "about": "Part of a network of reactions for the thermal atomic layer deposition of NiSi on itself. The slab was cut from the crystal at rev-vdW-DF2's lattice (a = 5.156, b = 3.364, c = 5.600 Å), and is 8.2 Å thick, with its lowest 57% of atoms held and Ni and Si outermost. In rev-vdW-DF2 it had the lowest surface energy, by only 1 to 3%, of 39 endings of 9 low-index faces that aren't polar, each in its smallest cell, at chemical potentials midway between those of the film's equilibria with its two neighbouring solids. In rev-vdW-DF2's tests of this slab with Cl, CO and an adatom, a finer k-mesh than the energies' moved an energy of adsorption by up to 0.01 eV (0.8%), a wider cell (where the site was the same) by 0.009 eV (0.7%), and more held layers by 0.03 eV (2.3%), where the percentages are of those energies' mean size.", "method": "Plane-wave PAW DFT in our DFT code. rev-vdW-DF2 made the structures and vibrations, from starts that learned potentials proposed, and r²SCAN+rVV10, optB88-vdW and RPBE are single points on those structures. optB88-vdW is close kin to rev-vdW-DF2, so their agreement shows little, and RPBE has no dispersion, so it binds large fragments too weakly. A star marks what is adsorbed. Each fragment is alone in its cell on a clean face, where a film that grows is crowded and rough. Energies are electronic, with no zero-point energy unless they say so. The slab is Ni42Si48, with its lowest 51 atoms held, in a cell of 1.16 nm² by 25 Å, with a dipole correction. Its k-mesh is 2×2 shifted for structures and 3×3 shifted for energies, which are extrapolated from a Gaussian smearing of 0.2 eV. Each energy had a search for lower electronic states. rev-vdW-DF2's also tested for a magnet, and the other methods have spin only where it found one. Wavenumbers are with the slab held still, so by the reduced mass the stretch of a bond to one of its atoms is too low, by up to about half where that atom is much the lighter. Reactants and products are each at their lowest found, and apart, from runs that aren't among those timed here. Atoms count as bonded within 1.22 times the sum of their covalent radii plus 0.1 Å, and hollows of different stacking aren't told apart.", "search": "The learned potential PET-MAD began 18 scans and 40 guesses with the bonds half made, and refined the lowest, which it also tried at 24 other places. Another learned potential climbed from 32 copies of the lowest tops. DFT tried 3 of the lowest paths, and a lower one may exist. Moves between sites and conformers are taken to be faster than the step. One calculator jumped between all these structures, which is the likely cause of any warning on its trajectory's energy.", "known_errors": ["Against 15 barriers of small molecules on Ru, Rh, Ir and NiAl, derived from measurements (three are those of functionals that match molecular beams, one of them RPBE), the mean absolute error was 0.41 eV (46% of the mean size) in rev-vdW-DF2, 0.50 (55%) in r²SCAN+rVV10, 0.35 (39%) in optB88-vdW and 0.16 (18%) in RPBE. On average rev-vdW-DF2 put the 7 from the gas 0.56 eV (77%) too low, the 5 splittings on the surface 0.29 eV (31%) too low and the 3 recombinations 0.28 eV (22%) too high. In rev-vdW-DF2, 29 differences between them of over 0.2 eV (0.87 on average) were 58% off, and 86% had the right sign. So rev-vdW-DF2 missed our pass mark (0.2 eV and 25%, with differences under 50% off and 85% right in sign). RPBE met it. Trends between faces are barely tested. No measured case had a halogen, a precursor or a large ligand, or was on Mo or a silicide.", "A random 162 steps were searched again on PET-MAD alone, about three times as hard and from another seed. In rev-vdW-DF2 its top was over 0.1 eV lower (about 14% of a typical barrier) in 24, and that much higher in 11. Only 10 of the lower ones were converged saddles that lead to the products, and those were at most 0.5 eV lower.", "As a test of the program alone, VASP made r²SCAN+rVV10 single points on the same structures for 1099 steps of smaller fragments without spin. Its barriers differed from our DFT code's by a mean 0.004 eV (0.6% of their mean size), and by at most 0.03."], "outcome": "The top is a saddle that was converged on DFT's forces, with a negative curvature along its mode. DFT relaxations from its two sides gave the structures before and after it. Those could stop at 0.05 eV/Å, so either may be a shelf and no true minimum.", "top_above_the_reactants_eV": {"rev-vdW-DF2": 1.58, "r²SCAN+rVV10": 1.6, "optB88-vdW": 1.69, "RPBE": 1.71, "range": "0.13 eV, 8% of their mean size (0.11 eV without RPBE)"}, "reaction_energy_eV": {"rev-vdW-DF2": -0.22, "r²SCAN+rVV10": -0.36, "optB88-vdW": -0.2, "RPBE": -0.14, "range": "0.22 eV, 96% of their mean size (0.16 eV without RPBE)", "signs": "agree"}, "rates": {"about": "By transition-state theory, at kT/h over the highest in free energy of the top and the two sides, with no tunnelling, diffusion or count of equivalent paths. Where two fragments meet, a constant is per site, and is to be multiplied by both coverages. The adsorbate's atoms vibrate harmonically on a rigid slab, with imaginary modes and those under 50 cm⁻¹ raised to that, which understates the entropy of what is loosely bound.", "°C": [200, 300, 400], "forward": {"rev-vdW-DF2_zero_point_change_to_the_top_eV": -0.17, "rev-vdW-DF2_prefactor_over_the_top_at_300_°C_per_s": "5.5e+12", "log10_rate_constant_per_s": {"rev-vdW-DF2": [-2.4, 0.3, 2.2], "r²SCAN+rVV10": [-2.6, 0.1, 2.1], "optB88-vdW": [-3.5, -0.6, 1.4], "RPBE": [-3.7, -0.7, 1.3], "range": [1.3, 1.0, 0.9], "range_without_RPBE": [1.1, 0.9, 0.8]}}, "backward": {"rev-vdW-DF2_zero_point_change_to_the_top_eV": -0.07, "rev-vdW-DF2_prefactor_over_the_top_at_300_°C_per_s": "8.5e+12", "log10_rate_constant_per_s": {"rev-vdW-DF2": [-5.6, -2.3, 0.0], "r²SCAN+rVV10": [-7.3, -3.7, -1.2], "optB88-vdW": [-6.5, -3.1, -0.6], "RPBE": [-6.1, -2.7, -0.3], "range": [1.7, 1.4, 1.2], "range_without_RPBE": [1.7, 1.4, 1.2]}}}, "in_rev-vdW-DF2": {"apart": {"CH3NHCH2CH2*": "C to 1 Si; N to 1 Si", "CH3NHCH2CH*": "C to 2 Si; N to 1 Si", "H*": "H to 1 Si"}, "along_the_path": {"before": {"eV_against_the_top_on_the_structures_mesh": -1.2, "parting_C1–H2_Å": 1.1, "bonded": "C to 1 Si; N to 1 Si"}, "top": {"eV_against_the_top_on_the_structures_mesh": 0.0, "parting_C1–H2_Å": 1.67, "bonded": "C to 1 Ni and 1 Si; H to 1 Ni and 1 Si; N to 1 Si"}, "after": {"eV_against_the_top_on_the_structures_mesh": -0.16, "parting_C1–H2_Å": 2.17, "bonded": "C to 1 Ni and 1 Si; H to 1 Ni and 1 Si; N to 1 Si"}}, "at_the_top": {"bonds_to_the_slab_Å": {"C1–Si(s)": [1.9], "C1–Ni(s)": [2.13], "H2–Ni(s)": [1.57], "H2–Si(s)": [1.82], "N7–Si(s)": [1.95]}, "own_bonds_Å": {"C1–C4": 1.53, "C4–N7": 1.51, "N7–C9": 1.49}, "bader_charge_e": -1.06, "bader_charges_e": {"C1": -0.81, "C4": 0.28, "N7": -1.19, "C9": 0.28}, "work_function_eV": {"clean": 4.92, "with_it": 3.76}, "d_band_centre_of_the_bonded_atoms_when_clean_eV": -2.02, "largest_move_of_a_slab_atom_Å": 0.45, "wavenumbers_cm-1": "801i 100 136 160 235 238 326 388 413 491 546 587 856 914 975 990 1019 1050 1120 1145 1198 1261 1314 1353 1397 1427 1438 1442 1550 2916 2929 2948 2959 3024 3037 3141", "structure_Å": "C1 0.00 0.00 1.18; H2 -0.24 -1.60 0.79; H3 0.84 -0.53 1.67; C4 -0.84 0.70 2.25; H5 -1.02 0.04 3.11; H6 -0.33 1.61 2.60; N7 -2.18 1.14 1.72; H8 -2.81 0.30 1.75; C9 -2.80 2.24 2.51; H10 -2.19 3.14 2.39; H11 -2.85 1.95 3.57; H12 -3.81 2.42 2.12; Si(s) 0.61 0.98 -0.33; Ni(s) -1.32 -0.97 -0.18; Si(s) 0.00 -3.03 -0.31; Si(s) -1.98 1.39 -0.20"}}, "run_times": ["a search for a fragment's poses with the learned potential PET-MAD (102 atoms): 596 s on 16 vCPUs (AMD EPYC).", "a search for a step's saddles with the learned potential PET-MAD (102 atoms): 991 s on 16 vCPUs (AMD EPYC).", "rev-vdW-DF2 search for a saddle and its ends in our DFT code, with the learned potential PET-MAD choosing the steps, 2 runs (102 atoms): 788 to 1,411 s each on 16 vCPUs (AMD EPYC, Intel Xeon).", "rev-vdW-DF2 relaxation of a slab in our DFT code (90 atoms): 40 s on 16 vCPUs (AMD EPYC).", "rev-vdW-DF2 single point on a slab in our DFT code, with a search for lower electronic states, 3 runs (90 to 102 atoms): 27 to 444 s each on 16 vCPUs (AMD EPYC).", "r²SCAN+rVV10 single point on a slab in our DFT code, with a search for lower electronic states, 2 runs (90 to 102 atoms): 126 to 288 s each on 16 vCPUs (AMD EPYC).", "optB88-vdW single point on a slab in our DFT code, with a search for lower electronic states, 2 runs (90 to 102 atoms): 44 to 103 s each on 16 vCPUs (AMD EPYC).", "RPBE single point on a slab in our DFT code, with a search for lower electronic states, 2 runs (90 to 102 atoms): 29 to 60 s each on 16 vCPUs (AMD EPYC).", "searches for saddles and their ends with a learned potential, and not DFT (102 atoms): 7 s on one shared H100.", "rev-vdW-DF2 force constants of an adsorbate by finite differences in our DFT code, 2 runs (102 atoms): 658 to 1,029 s each on 16 vCPUs (AMD EPYC)."]}